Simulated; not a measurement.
{"formula": "Hf2TeS6", "space_group": "C2/m", "property": "Seebeck coefficient against doping and temperature", "of": {"carriers": "holes"}, "method": {"name": "Boltzmann equation at a constant relaxation time, on r²SCAN's bands with spin–orbit coupling and without rVV10", "program": "The DFT code and BoltzTraP2 26.3.1", "known_error": "In our only tests with gaps over 1 eV in r²SCAN, on three oxides and TiCoSb, whose gaps reach 2.2 eV, it fell short of all 14 measured coefficients, typically by a third."}, "notes": ["BoltzTraP2 interpolated the bands from 338 k-points that symmetry leaves distinct, and misses further points near the edges by about 1 meV.", "Each mass is that of one parabolic band with as many holes and the same conductivity or Seebeck coefficient.", "The values without an axis are for grains of all orientations side by side. In so low a symmetry the axes are the conductivity's principal ones, which are found anew at each doping and temperature.", "While one sign of carrier conducts, the coefficient depends on how the relaxation time changes with energy, and not on its length. The second set of values has scattering in proportion to the density of states, which in doped crystals missed measurements by more, nearly always falling short, and sometimes had the wrong sign.", "The highest power factor is sought among the dopings of 10¹⁷ to 10²¹ per cm³ that give the coefficient the carriers' own sign, and leave the Fermi level within 0.5 eV of the gap.", "Doping only moves the Fermi level in the static crystal's bands, which is crude at 10²¹ per cm³. Phonon drag and polarons are left out, and whether the crystal can be so doped or so heated isn't calculated.", "The remaining notes are on the crystal's structure and ground state.", "The gap in r²SCAN+rVV10 is typically 20 to 30% too narrow, by our tests."], "caution": "Some of these results are doubtful; see the notes after them.", "values": {"net_doping_per_cm3": [1e+18, 1e+19, 1e+20, 1e+21], "seebeck_coefficient_microvolt_per_K": {"300 K": [614, 416, 227, 64], "600 K": [692, 494, 297, 107], "900 K": [719, 530, 332, 138]}, "seebeck_coefficient_with_scattering_by_density_of_states_microvolt_per_K": {"300 K": [553, 356, 176, 47], "600 K": [650, 452, 258, 80], "900 K": [661, 495, 298, 109]}, "seebeck_coefficient_by_axis_microvolt_per_K": {"best conducting": {"300 K": [609, 412, 220, 57], "600 K": [682, 484, 287, 98], "900 K": [714, 520, 322, 128]}, "second": {"300 K": [619, 422, 237, 72], "600 K": [705, 507, 310, 118], "900 K": [721, 542, 344, 147]}, "third": {"300 K": [620, 422, 232, 68], "600 K": [700, 501, 304, 110], "900 K": [730, 538, 340, 142]}}, "conductivity_over_relaxation_time_1e18_per_ohm_m_s": {"300 K": [0.023, 0.23, 2.2, 21], "600 K": [0.021, 0.21, 2.1, 19], "900 K": [0.019, 0.18, 1.8, 16]}, "conductivity_over_relaxation_time_by_axis_1e18_per_ohm_m_s": {"best conducting": {"300 K": [0.038, 0.38, 3.7, 31], "600 K": [0.033, 0.33, 3.2, 27], "900 K": [0.028, 0.28, 2.7, 23]}, "second": {"300 K": [0.022, 0.22, 2.2, 24], "600 K": [0.022, 0.22, 2.2, 22], "900 K": [0.021, 0.21, 2.1, 20]}, "third": {"300 K": [0.0075, 0.075, 0.75, 7.4], "600 K": [0.0073, 0.073, 0.73, 6.7], "900 K": [0.0067, 0.067, 0.66, 6.0]}}, "undoped_seebeck_coefficient_microvolt_per_K": {"900 K": -279}, "undoped_seebeck_coefficient_with_scattering_by_density_of_states_microvolt_per_K": {"900 K": -621}, "undoped_seebeck_coefficient_by_axis_microvolt_per_K": {"best conducting": {"900 K": -515}, "second": {"900 K": 26}, "third": {"900 K": 404}}, "undoped_conductivity_over_relaxation_time_1e18_per_ohm_m_s": {"900 K": 0.0029}, "undoped_conductivity_over_relaxation_time_by_axis_1e18_per_ohm_m_s": {"best conducting": {"900 K": 0.0054}, "second": {"900 K": 0.0027}, "third": {"900 K": 0.00063}}, "undoped_carriers_of_each_sign_per_cm3": {"900 K": 5.2e+16}, "fermi_level_below_the_valence_band_top_eV": {"300 K": [-0.12, -0.06, 0.01, 0.14], "600 K": [-0.29, -0.17, -0.05, 0.12], "900 K": [-0.49, -0.31, -0.13, 0.09]}, "conductivity_mass_in_electron_masses": {"300 K": [1.2, 1.2, 1.3, 1.3], "600 K": [1.4, 1.4, 1.4, 1.5], "900 K": [1.5, 1.5, 1.5, 1.7]}, "seebeck_mass_in_electron_masses": {"300 K": [2.5, 2.5, 2.6, 2.2], "600 K": [2.3, 2.3, 2.3, 1.9], "900 K": [2.1, 2.1, 2.0, 1.8]}, "highest_power_factor_over_relaxation_time_1e10_W_per_m_K2_s": {"300 K": 14, "600 K": 26, "900 K": 33}, "doping_at_that_power_factor_per_cm3": {"300 K": 3e+20, "600 K": 4e+20, "900 K": 6e+20}, "seebeck_coefficient_at_that_power_factor_microvolt_per_K": {"300 K": 140, "600 K": 172, "900 K": 182}, "gap_of_these_bands_eV": 1.36}, "structure": {"cell": {"a": 16.123, "b": 3.676, "c": 7.354, "beta": 102.36}, "sites": [["Hf", "4i", 0.3307, 0, 0.6625], ["Te", "2a", 0, 0, 0], ["S", "4i", 0.1673, 0, 0.0951], ["S", "4i", 0.1698, 0, 0.5785], ["S", "4i", 0.4932, 0, 0.7389]], "relaxed_in": "r²SCAN+rVV10", "starting_structure": "a calculated one from the Alexandria database"}, "ground_state": {"method": "r²SCAN+rVV10", "program": "dft", "energy_above_hull_meV_per_atom": 71, "magnetic_order": "none"}, "notes_on_the_results": {"notes": ["The undoped crystal's own electrons and holes change the coefficient by 10 μV/K or more up to 10¹⁸ per cm³ at 900 K, and the second set's often at heavier doping and lower temperature too. Those values hang on the gap, and on giving electrons and holes the same relaxation time. r²SCAN usually makes a gap too narrow. HSE06 gives these bands a gap of 1.75 eV.", "The bands have a gap of 1.36 eV, against a gap of 1.37 eV without spin–orbit coupling.", "Within 0.3 eV of their top, the valence bands have maxima at a point near k = (0.01, 0.08, −0.5) (2 valleys). Here k is in the reciprocal axes of the conventional cell. Valleys with a barrier of under 15 meV between them count as one.", "The undoped values hang on the gap, and the coefficient above all on the assumption that electrons and holes have the same relaxation time. At 900 K they hold only for a perfect crystal, since a real one's defects can outnumber so few carriers. At 300 and 600 K the gap is too wide for the sums to give them."]}, "run_times": {"this_property": ["r²SCAN single point, 2 runs (9 atoms): 9 s (36 k-points) and 13 s (200 k-points) on 4 vCPUs (AMD EPYC).", "r²SCAN single point with band energies, 3 runs (9 atoms, 36 k-points): from 11 s (bands at 25 k-points) to 22 s (bands at 110 k-points) on 4 vCPUs (AMD EPYC), summing to 48 s.", "r²SCAN+SOC single point with band energies, 3 runs (9 atoms, 36 k-points): from 24 s (bands at 58 k-points) to 55 s (bands at 201 k-points) on 16 vCPUs, summing to 2.0 min.", "BoltzTraP2, band interpolation and Boltzmann transport (9 atoms, 9 bands, 338 irreducible k-points): 5 s on 4 vCPUs (AMD EPYC).", "BoltzTraP2, band interpolation and search for valleys (9 atoms, 9 bands, 338 irreducible k-points): 4 s on 4 vCPUs (AMD EPYC).", "Together these used 37 vCPU-minutes."]}}